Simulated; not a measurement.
{"formula": "Li4Ce3YSe8", "space_group": "R-3m", "property": "magnetic ground state among collinear orders", "method": {"name": "r²SCAN", "program": "dft", "known_error": "On compounds of Ce, Yb and the actinides in our tests, it told rightly whether a magnet has a net moment or is an antiferromagnet in 29 of 41, and gave moments to 30 of 43 that have no magnetic order. Its competing phases and elements may have used any of our builds. Put on one zero, their energies agreed within 0.13 meV per atom in nine of ten, but about one magnetic run in fifty ended in another state."}, "notes": ["The moments are spins alone, and a site's is that within a sphere whose radius is about 0.4 of its atom's shortest bond.", "r²SCAN leaves the 4f electron of trivalent Ce at the Fermi level, which can make an insulator a metal. A partly filled 4f shell has several states in r²SCAN, and a calculation can end in one that is up to 0.1 eV per atom above the lowest.", "Beside the open 4f shell of trivalent Ce, Eu or Yb, the gap in r²SCAN usually opens at the 4f levels, and was 4 to 8 times too narrow in our tests on five oxides.", "The moment on Ce is the spin alone, without the orbital moment, which opposes the spin and is usually larger."], "caution": "Some of these results are doubtful; see the notes after them.", "structure": {"cell": {"a": 8.409, "c": 19.528}, "sites": [["Li", "3a", 0, 0, 0], ["Li", "9e", 0.5, 0, 0], ["Ce", "9d", 0.5, 0, 0.5], ["Y", "3b", 0, 0, 0.5], ["Se", "6c", 0, 0, 0.2531], ["Se", "18h", 0.1623, 0.8377, 0.5851]], "relaxed_in": "r²SCAN", "starting_structure": "a calculated one from the Alexandria database"}, "values": {"magnetic_order": "ferromagnetic", "kind_of_order_is_decided_in_this_method": false, "net_moment_μB_per_formula_unit": 3.0, "magnetisation_T": 0.088, "site_moments_μB": {"Ce": 1.01}, "list_of_orders": [{"order": "spins opposed in 2/3 of the Ce–Ce pairs at 4.20 Å, 1/3 at 6.95 Å and 1/3 at 7.28 Å", "energy_meV_per_magnetic_atom": -0.7}, {"order": "spins opposed in 2/3 of the Ce–Ce pairs at 4.20 Å, 1/3 at 6.95 Å and 2/3 at 7.28 Å", "energy_meV_per_magnetic_atom": -0.7}, {"order": "spins opposed in none of the Ce–Ce pairs at 4.20 Å, all at 6.95 Å and none at 7.28 Å", "energy_meV_per_magnetic_atom": -0.7}, {"order": "spins opposed in 2/3 of the Ce–Ce pairs at 4.20 Å, 2/3 at 6.95 Å and 1/3 at 7.28 Å", "energy_meV_per_magnetic_atom": -0.5}, {"order": "parallel spins", "energy_meV_per_magnetic_atom": 0}]}, "ground_state": {"method": "r²SCAN", "program": "dft", "energy_above_hull_meV_per_atom": 7}, "notes_on_the_results": {"notes": ["By their coarse meshes of k-points, the list's energies can be several meV off.", "The lowest orders that were compared lie within 1 meV per magnetic atom of each other, so in this method the crystal would order only below about 10 K, if at all, unless other pairs of spins couple more strongly.", "The magnetic order is undecided, since the lowest states are too close to rank with confidence. One of them has opposed spins and no net moment, and the values are for another.", "No state is clearly lower than this one, of those found from seven collinear starts. The list's distances and energies, per Ce, are from rougher runs with fewer k-points, on the structure relaxed from parallel spins. With the two compared states relaxed and with the full k-points, the lowest of them lies 0.1 meV per Ce below this state, which is too little to count. The gap depends on the order: in r²SCAN and on the same k-points, another state, with opposed spins and no net moment, has a gap that is 0.07 eV wider. The list leaves out further states, from −0.2 up."]}}